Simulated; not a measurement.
{"material": "VH₂ on α-Ga₂O₃(11-20)", "family": "contacts to zinc oxide and gallium oxide", "design": {"semiconductor": "alpha-Ga2O3", "face": "(11-20)", "contact": "VH2"}, "name": "VH₂ on α-Ga₂O₃(11-20)", "semiconductor": "alpha-Ga2O3", "semiconductor_face": "(11-20)", "contact": "VH2", "contact_structure": "relaxed from COD 1538936", "contact_space_group": "Fm-3m", "spin": "none, so any magnetic order is left out", "terminating_element": null, "segregated_element": null, "method": "Periodic cells of alternating semiconductor and contact, each with two interfaces and its own orientation of the contact, which takes the strain. The learned potential PET-MAD chose each cell's endings and arrangement. Our DFT code then relaxed all but the semiconductor's middle in r²SCAN (PAW, 480 eV). A barrier joins r²SCAN's Fermi level to the bulk's HSE06 band edges through the electrostatic potential in that middle, with spin–orbit coupling in the valence edge. It and the interface energy are means of the cell's two interfaces. The interface energy is against the bulk semiconductor and the strained contact, whose strain energy is the learned potential's, at the chemical potentials given, which are in the middle of any range that is left free, and against the pure element for any added atoms. That with no reservoir has each cell at the potentials that favour it least, of those that the two crystals allow. A relaxation has settled once its forces are under 0.12 eV/Å and the next step promises under 0.03 eV, or once they are under 0.35 eV/Å and two steps have gained under 0.03 eV.", "check_against_measurements": {"summary": "This method failed its comparison with measurements on such contacts. Against published electron barriers of 28 contacts on ZnO and β-Ga₂O₃, it was 0.57 eV off (root mean square), and 0.28 eV too low on average. The difference between two contacts was 0.75 eV off, which is worse than the 0.25 eV of predicting none, as it makes barriers vary with the metal far more than measured ones do. Compounds and interface energies are unchecked. That comparison came before the search was made to favour stoichiometric faces, and a rerun of most of its cases was still worse than predicting none. The calculated gaps of ZnO and β-Ga₂O₃ are only 2.50 and 4.19 eV, against a measured 3.35 (as quoted in Allen's thesis, University of Canterbury, 2008) and 4.88 (as quoted by Mock et al., Physical Review B 96, 245205, 2017), so hole barriers are probably too low. So these values are this method's, and aren't known to be a real contact's.", "properties": {}}, "notes": ["every interface is clean and at 0 K; the search lets the outer 3 to 4 Å of each crystal mix, which for a reactive metal can take up most or all of the contact, as that may be only 11 Å thick", "the search is short and can miss the lowest arrangement, and the barriers have no image lowering or band bending", "the k-mesh is shifted to leave out the zone's centre, so states at a band's very edge aren't sampled; a negative barrier means that the Fermi level lies in the band, and its size is rough", "VASP supplied the band edges' small steps from the k-mesh to the true extrema, and the spin–orbit shift", "in choosing the cells, any more or less O than a stoichiometric face has was priced at whichever end of the semiconductor's range of chemical potentials favours it least"], "caution": "Some of these results are doubtful; see the notes after them.", "electron_barrier_eV": 0.73, "hole_barrier_eV": 3.89, "hse06_band_gap_eV": 4.62, "interface_energy_J_per_m2": -1.7, "interface_energy_with_no_reservoir_J_per_m2": 0.73, "values_are": "means over the cells", "cells_without_a_result": 0, "barrier_standard_error_eV": 0.27, "barrier_standard_error_is": "from the 0.27 eV by which such a contact's cells usually scatter", "chemical_potentials_against_the_elements_eV": {"Ga": -2.59, "O": -1.72, "V": -0.35, "H": -0.18}, "cells": [{"contact_face": "(110)", "contact_strains_percent": [7.0, -2.8], "area_angstrom2": 38.7, "formula": "H46Ga32O54V27", "electron_barrier_eV": 0.73, "hole_barrier_eV": 3.89, "interface_energy_J_per_m2": -1.7, "k_mesh": [6, 4, 1], "largest_force_eV_per_angstrom": 0.036, "relaxation_settled": true, "thickest_mixed_layer_angstrom": 0.0, "contact_atoms": 73, "contact_atoms_over_3.6_angstrom_from_the_semiconductors": 39, "structure_from_the_learned_potential": {"lattice_angstrom": [[5.325, 0.0, 0.0], [0.659, 7.264, 0.0], [1.11, 2.437, 33.791]], "species": ["V", "V", "V", "H", "H", "H", "H", "H", "H", "H", "H", "H", "H", "H", "H", "V", "V", "V", "H", "H", "H", "V", "V", "V", "O", "O", "O", "O", "O", "O", "Ga", "Ga", "Ga", "Ga", "O", "O", "O", "O", "O", "O", "Ga", "Ga", "Ga", "Ga", "O", "O", "O", "O", "O", "O", "Ga", "Ga", "Ga", "Ga", "O", "O", "O", "O", "O", "O", "Ga", "Ga", "Ga", "Ga", "O", "O", "O", "O", "O", "O", "Ga", "Ga", "Ga", "Ga", "O", "O", "O", "O", "O", "O", "Ga", "Ga", "Ga", "Ga", "O", "O", "O", "O", "O", "O", "Ga", "Ga", "Ga", "Ga", "O", "O", "O", "O", "O", "O", "Ga", "Ga", "Ga", "Ga", "O", "O", "O", "O", "O", "O", "V", "V", "V", "H", "H", "H", "V", "V", "V", "H", "H", "H", "H", "V", "V", "H", "H", "H", "H", "H", "H", "V", "V", "V", "V", "H", "H", "H", "H", "H", "H", "V", "V", "V", "H", "H", "H", "H", "H", "H", "V", "V", "V", "H", "H", "H", "H", "H", "H"], "cartesian_positions_angstrom": [[0.756, 3.906, -14.054], [4.524, 6.331, -14.049], [2.313, 1.488, -14.045], [0.937, 5.736, -14.043], [4.049, 0.893, -14.033], [2.5, 3.313, -14.027], [2.777, 6.917, -14.031], [4.333, 4.497, -14.022], [0.563, 2.07, -14.024], [5.028, 3.237, -12.736], [1.27, 0.811, -12.722], [3.484, 5.665, -12.715], [1.691, 4.509, -12.589], [5.459, 6.936, -12.586], [3.245, 2.076, -12.567], [1.824, 6.303, -12.508], [4.943, 1.466, -12.492], [3.377, 3.885, -12.48], [0.664, 5.569, -11.472], [2.216, 3.135, -11.456], [3.815, 0.727, -11.377], [0.564, 3.799, -11.332], [4.356, 6.235, -11.301], [2.141, 1.337, -11.281], [4.131, 4.392, -10.653], [0.374, 1.949, -10.666], [2.536, 6.73, -10.637], [2.838, 1.831, -9.58], [5.153, 6.603, -9.518], [1.156, 4.295, -9.498], [1.694, 6.207, -8.917], [4.638, 4.679, -8.71], [4.274, 1.049, -8.688], [1.403, 2.588, -8.649], [0.852, 0.725, -8.056], [4.796, 2.888, -8.012], [3.12, 5.448, -7.884], [5.793, 5.452, -7.245], [3.508, 0.701, -6.982], [2.133, 2.936, -6.959], [1.94, 4.715, -6.246], [1.623, 1.033, -6.241], [4.358, 6.212, -6.22], [4.007, 2.585, -6.214], [3.866, 4.366, -5.519], [2.438, 6.535, -5.518], [5.488, 1.811, -5.288], [2.824, 1.809, -4.732], [1.194, 4.345, -4.518], [5.116, 6.556, -4.51], [1.357, 2.582, -3.738], [4.298, 1.05, -3.738], [4.627, 4.682, -3.738], [1.687, 6.214, -3.738], [0.873, 0.713, -2.982], [4.781, 2.919, -2.982], [3.157, 5.448, -2.76], [5.819, 5.448, -2.225], [3.536, 0.713, -2.003], [2.119, 2.919, -2.003], [4.349, 6.214, -1.246], [1.965, 4.682, -1.246], [1.635, 1.05, -1.246], [4.019, 2.582, -1.246], [3.865, 4.345, -0.489], [2.449, 6.551, -0.489], [5.49, 1.816, -0.267], [2.827, 1.816, 0.267], [1.203, 4.345, 0.489], [5.111, 6.551, 0.489], [1.357, 2.582, 1.246], [4.298, 1.05, 1.246], [4.627, 4.682, 1.246], [1.687, 6.214, 1.246], [0.873, 0.713, 2.003], [4.781, 2.919, 2.003], [3.157, 5.448, 2.225], [0.494, 5.448, 2.76], [3.536, 0.713, 2.982], [2.119, 2.919, 2.982], [4.349, 6.214, 3.738], [1.965, 4.682, 3.738], [1.635, 1.05, 3.738], [4.019, 2.582, 3.738], [3.856, 4.346, 4.518], [2.453, 6.556, 4.51], [5.487, 1.809, 4.732], [2.824, 1.811, 5.286], [1.202, 4.367, 5.517], [5.1, 6.536, 5.517], [1.342, 2.585, 6.211], [1.694, 6.215, 6.22], [4.284, 1.033, 6.242], [4.601, 4.716, 6.247], [4.792, 2.938, 6.957], [0.844, 0.703, 6.984], [3.13, 5.457, 7.249], [5.78, 5.449, 7.882], [2.128, 2.888, 8.006], [3.511, 0.726, 8.051], [4.06, 2.59, 8.644], [1.607, 1.055, 8.694], [1.97, 4.677, 8.71], [4.35, 6.205, 8.91], [3.804, 4.292, 9.497], [2.491, 6.616, 9.53], [0.169, 1.841, 9.585], [3.008, 1.937, 10.651], [5.193, 6.722, 10.636], [1.445, 4.397, 10.646], [4.784, 1.347, 11.283], [1.68, 6.232, 11.296], [3.203, 3.782, 11.334], [1.089, 0.745, 11.415], [4.843, 3.127, 11.451], [3.331, 5.515, 11.471], [0.648, 3.873, 12.442], [2.229, 1.492, 12.452], [4.48, 6.246, 12.479], [2.806, 6.943, 12.533], [0.8, 5.635, 12.701], [3.89, 0.788, 12.704], [2.296, 3.241, 12.723], [4.978, 1.505, 13.924], [3.428, 3.92, 13.944], [5.14, 3.313, 13.946], [3.226, 2.087, 13.958], [1.36, 0.916, 13.968], [1.674, 4.513, 13.964], [5.444, 6.93, 13.972], [3.593, 5.72, 13.986], [1.859, 6.343, 13.987], [2.316, 1.511, 15.404], [4.537, 6.35, 15.416], [0.767, 3.93, 15.397], [0.605, 2.12, 15.393], [2.829, 6.966, 15.41], [4.383, 4.537, 15.406], [2.485, 3.322, 15.408], [4.038, 0.905, 15.401], [0.924, 5.74, 15.422], [4.986, 1.513, 16.853], [1.879, 6.354, 16.862], [3.434, 3.933, 16.862], [3.266, 2.114, 16.852], [5.48, 6.96, 16.862], [1.708, 4.531, 16.856], [5.155, 3.328, 16.855], [1.382, 0.908, 16.856], [3.601, 5.748, 16.865], [2.323, 1.512, 18.302], [4.54, 6.355, 18.315], [0.767, 3.928, 18.31], [0.611, 2.118, 18.308], [2.833, 6.967, 18.308], [4.384, 4.543, 18.313], [2.483, 3.323, 18.307], [4.039, 0.903, 18.303], [0.924, 5.738, 18.305]]}, "structure_relaxed_in_r2scan": {"lattice_angstrom": [[5.325, 0.0, 0.0], [0.659, 7.264, 0.0], [1.055, 2.41, 33.813]], "species": ["V", "V", "V", "H", "H", "H", "H", "H", "H", "H", "H", "H", "H", "H", "H", "V", "V", "V", "H", "H", "H", "V", "V", "V", "O", "O", "O", "O", "O", "O", "Ga", "Ga", "Ga", "Ga", "O", "O", "O", "O", "O", "O", "Ga", "Ga", "Ga", "Ga", "O", "O", "O", "O", "O", "O", "Ga", "Ga", "Ga", "Ga", "O", "O", "O", "O", "O", "O", "Ga", "Ga", "Ga", "Ga", "O", "O", "O", "O", "O", "O", "Ga", "Ga", "Ga", "Ga", "O", "O", "O", "O", "O", "O", "Ga", "Ga", "Ga", "Ga", "O", "O", "O", "O", "O", "O", "Ga", "Ga", "Ga", "Ga", "O", "O", "O", "O", "O", "O", "Ga", "Ga", "Ga", "Ga", "O", "O", "O", "O", "O", "O", "V", "V", "V", "H", "H", "H", "V", "V", "V", "H", "H", "H", "H", "V", "V", "H", "H", "H", "H", "H", "H", "V", "V", "V", "V", "H", "H", "H", "H", "H", "H", "V", "V", "V", "H", "H", "H", "H", "H", "H", "V", "V", "V", "H", "H", "H", "H", "H", "H"], "cartesian_positions_angstrom": [[0.807, 3.924, -14.059], [4.566, 6.351, -14.042], [2.358, 1.507, -14.043], [0.972, 5.75, -14.035], [4.091, 0.915, -14.015], [2.54, 3.329, -14.02], [2.815, 6.934, -14.03], [4.378, 4.512, -14.027], [0.607, 2.088, -14.021], [5.057, 3.257, -12.75], [1.3, 0.828, -12.725], [3.51, 5.678, -12.728], [1.678, 4.493, -12.531], [5.454, 6.935, -12.527], [3.237, 2.075, -12.502], [1.866, 6.325, -12.485], [4.998, 1.503, -12.451], [3.424, 3.914, -12.454], [0.68, 5.57, -11.384], [2.237, 3.164, -11.325], [3.806, 0.732, -11.316], [0.546, 3.78, -11.329], [4.345, 6.226, -11.312], [2.122, 1.345, -11.281], [4.136, 4.402, -10.595], [0.366, 1.953, -10.562], [2.545, 6.734, -10.593], [2.85, 1.843, -9.557], [5.157, 6.605, -9.484], [1.154, 4.307, -9.454], [1.701, 6.205, -8.912], [4.643, 4.684, -8.695], [4.288, 1.062, -8.688], [1.407, 2.588, -8.648], [0.859, 0.718, -8.023], [4.795, 2.894, -7.969], [3.12, 5.45, -7.834], [5.786, 5.456, -7.206], [3.514, 0.71, -6.96], [2.126, 2.931, -6.933], [1.937, 4.716, -6.25], [1.621, 1.033, -6.247], [4.349, 6.217, -6.22], [4.006, 2.587, -6.211], [3.855, 4.363, -5.485], [2.438, 6.542, -5.49], [5.488, 1.809, -5.258], [2.825, 1.811, -4.705], [1.197, 4.349, -4.497], [5.109, 6.552, -4.488], [1.357, 2.582, -3.738], [4.298, 1.05, -3.738], [4.627, 4.682, -3.738], [1.687, 6.214, -3.738], [0.873, 0.713, -2.982], [4.781, 2.919, -2.982], [3.157, 5.448, -2.76], [5.819, 5.448, -2.225], [3.536, 0.713, -2.003], [2.119, 2.919, -2.003], [4.349, 6.214, -1.246], [1.965, 4.682, -1.246], [1.635, 1.05, -1.246], [4.019, 2.582, -1.246], [3.865, 4.345, -0.489], [2.449, 6.551, -0.489], [5.49, 1.816, -0.267], [2.827, 1.816, 0.267], [1.203, 4.345, 0.489], [5.111, 6.551, 0.489], [1.357, 2.582, 1.246], [4.298, 1.05, 1.246], [4.627, 4.682, 1.246], [1.687, 6.214, 1.246], [0.873, 0.713, 2.003], [4.781, 2.919, 2.003], [3.157, 5.448, 2.225], [0.494, 5.448, 2.76], [3.536, 0.713, 2.982], [2.119, 2.919, 2.982], [4.349, 6.214, 3.738], [1.965, 4.682, 3.738], [1.635, 1.05, 3.738], [4.019, 2.582, 3.738], [3.86, 4.35, 4.496], [2.446, 6.552, 4.488], [5.488, 1.81, 4.705], [2.825, 1.812, 5.257], [1.194, 4.363, 5.483], [5.101, 6.543, 5.489], [1.342, 2.586, 6.21], [1.686, 6.219, 6.222], [4.281, 1.034, 6.248], [4.601, 4.716, 6.249], [4.786, 2.932, 6.933], [0.85, 0.712, 6.963], [3.124, 5.455, 7.206], [5.779, 5.451, 7.829], [2.131, 2.895, 7.964], [3.524, 0.72, 8.021], [4.07, 2.591, 8.65], [1.63, 1.07, 8.693], [1.974, 4.682, 8.69], [4.354, 6.2, 8.908], [3.803, 4.305, 9.456], [2.492, 6.611, 9.487], [0.19, 1.851, 9.564], [3.025, 1.942, 10.544], [5.199, 6.734, 10.577], [1.446, 4.409, 10.577], [4.776, 1.34, 11.267], [1.663, 6.228, 11.292], [3.162, 3.759, 11.323], [1.104, 0.769, 11.355], [4.854, 3.148, 11.42], [3.353, 5.505, 11.43], [0.73, 3.909, 12.422], [2.312, 1.494, 12.429], [4.514, 6.313, 12.46], [2.805, 6.945, 12.465], [0.803, 5.651, 12.681], [3.93, 0.812, 12.687], [2.317, 3.224, 12.712], [4.982, 1.508, 13.965], [3.428, 3.912, 13.963], [5.152, 3.318, 13.893], [3.233, 2.08, 13.957], [1.372, 0.929, 13.92], [1.675, 4.508, 13.951], [5.45, 6.933, 13.965], [3.606, 5.716, 13.938], [1.874, 6.351, 13.97], [2.32, 1.505, 15.425], [4.548, 6.343, 15.427], [0.773, 3.923, 15.419], [0.607, 2.114, 15.404], [2.833, 6.955, 15.406], [4.384, 4.526, 15.408], [2.491, 3.32, 15.411], [4.044, 0.899, 15.408], [0.941, 5.739, 15.415], [4.989, 1.501, 16.858], [1.887, 6.343, 16.865], [3.436, 3.919, 16.867], [3.263, 2.1, 16.863], [5.485, 6.944, 16.865], [1.709, 4.519, 16.864], [5.164, 3.323, 16.865], [1.388, 0.901, 16.864], [3.611, 5.74, 16.866], [2.322, 1.498, 18.306], [4.542, 6.341, 18.31], [0.769, 3.919, 18.314], [0.605, 2.106, 18.324], [2.829, 6.949, 18.32], [4.379, 4.527, 18.329], [2.486, 3.316, 18.318], [4.04, 0.895, 18.313], [0.933, 5.735, 18.311]]}}], "notes_on_the_results": {"notes": ["in cell 1 the two interfaces together hold much more O than the semiconductor's formula gives, as the search could add and remove atoms; a real contact with less O to draw on could have another barrier", "a negative interface energy may mean that the two crystals gain by reacting, or may come from where a free chemical potential was put in its range. The barrier is that of the arrangements found, and another search could give a different one", "the search could add or remove atoms at the chemical potentials given, as if from a reservoir, and the interface energy includes what that gained; had the two crystals been their only source, with pure elements left over, the same cells would give 0.73 J/m², or less if those elements reacted in turn"]}, "run_times": ["structure search with the learned potential PET-MAD, 2 runs (159 atoms): 685 to 687 s each on 16 vCPUs (Intel Xeon).", "r²SCAN relaxation in our DFT code (159 atoms): 377 s on 16 vCPUs (AMD EPYC).", "r²SCAN single point in our DFT code (159 atoms): 906 s on 16 vCPUs (AMD EPYC)."]}